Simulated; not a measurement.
{"formula": "BiMnO3", "space_group": "C2/c", "property": "Bader charges", "method": {"name": "r²SCAN+U (U = 1.7 eV on Mn), with Bader's analysis of the density", "program": "our DFT code", "known_error": "In our tests on over 100 crystals, our DFT code's and VASP's mean charges of an element differed by 0.01 e in the median, and by about 0.3 e at most, in perchlorates, where our DFT code's match a calculation with all the electrons."}, "notes": ["A Bader charge is not an oxidation state: in a salt it's usually smaller, and in an alloy it also counts how the atoms share the space.", "Our own script averages the atoms' charges, and gives any maximum of the density on a bond between two like atoms of a non-metal or metalloid to those atoms.", "The values leave out spin–orbit coupling.", "The remaining notes are on the crystal's structure and ground state.", "The ground state's two gaps alone don't show whether spin–orbit coupling has inverted the bands.", "In our tests on oxides, the gap in r²SCAN with a U missed measured ones by 0.5 eV on average, and was about as often too wide as too narrow.", "r²SCAN+U can choose the wrong magnetic order, or give one to a crystal that really has none."], "values": {"mean_charges_e": {"Bi": 1.93, "Mn": 1.82, "O": -1.25}, "mean_basin_volumes_Å3": {"Bi": 18.0, "Mn": 7.9, "O": 12.2}}, "structure": {"cell": {"a": 9.583, "b": 5.635, "c": 9.891, "beta": 110.75}, "sites": [["Bi", "8f", 0.1366, 0.2162, 0.6259], ["Mn", "4c", 0.25, 0.25, 0], ["Mn", "4e", 0, 0.2131, 0.25], ["O", "8f", 0.0981, 0.1731, 0.0813], ["O", "8f", 0.1465, 0.4322, 0.3685], ["O", "8f", 0.147, 0.0455, 0.8358]], "relaxed_in": "r²SCAN+U (U = 1.7 eV on Mn)", "starting_structure": "a calculated one from the Materials Project"}, "ground_state": {"method": "r²SCAN+U", "program": "our DFT code", "energy_above_hull_meV_per_atom": 22, "magnetic_order": "ferromagnetic"}, "run_times": {"this_property": ["Our DFT code, r²SCAN+U single point with Bader charges (20 atoms, 192 k-points, spin-polarised): 43 s on 16 vCPUs (Intel Xeon)."]}}